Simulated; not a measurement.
{"material": "amorphous SiO₂/largely crystalline HfO₂ with an oxide layer of 50% Ag and 50% Sr, at 10.9×10¹⁴ cations/cm²", "family": "thinner and thicker dipole layers between amorphous silica and largely crystalline hafnia", "design": {"dopant": "Ag", "codopant": "Sr", "share": 50, "cations": 12}, "added_cations_1e14_per_cm2": {"Ag": 5.44, "Sr": 5.44}, "method": "Learned potentials made this structure. NEP89 quenched the two films, and PET-MAD relaxed them, and then, with every mass set to 25 u, melted the middle of the stack at 5000 K, held it at 3200 K for 4.5 ps, cooled it to 1400 K in 9 ps and then to 100 K, and relaxed it. r²SCAN at 500 eV (PAW, Γ point, dipole correction) then relaxed it for up to 12 steps, towards 0.12 eV/Å. Atoms tagged 0 stayed where the potentials put them, and those tagged 2 moved as one body. The undoped stacks' and crystalline oxides' values were calculated beforehand in the DFT code, with the same PAW files. A threshold shift is the vacuum step of a blank, which is the same stack with a layer of HfO₂, less this stack's. The blank's layer has as many cations as this one. What HSE06 adds to the blank is taken from a blank with eight. No cell was tested for whether bonds still join the silica to the hafnia.", "check_against_measurements": "At this dose the method failed its check. With La, Al and Y, mean shifts from the blank were 0.37 V off, where predicting no shift gives 0.29, though the three came out in the measured order. From the stack with no layer, which wasn't the check's zero, they were 0.20 V off. The measured values were interpolated or scaled from other doses, and the other elements and quantities are unchecked at this one. No measured shift was compared for Ag. Measured with Sr alone, in other stacks: the most negative of five caps of unknown dose (Kirsch et al., Applied Physics Letters, 2008), whose shifts were 0.25 to 0.6 V in size (Sivasubramani et al., VLSI Symposium 2007).", "limits": "There is no silicon channel, gate metal or fixed charge, and the layer was put at the interface by hand. The potentials have no explicit long-range electrostatics. PET-MAD's energies favour large dipoles more than r²SCAN's do, so it probably exaggerates differences between layers. The slab's free faces can set its gap. The melt's height is fixed by an assumed volume for each oxide, which the added thickness mostly repeats.", "note": "This is one small glass. Its step scatters from glass to glass by 0.6 to 1.2 V, depending on the layer, so only the mean of many is a prediction. A state's shares are as the DFT code divides it among the atoms, and another division would give other shares.", "zero_of_the_shifts": "The blank only adds HfO₂ to HfO₂, which should shift nothing, yet its vacuum step lies 0.41 ± 0.05 V from that of the stack with no layer, for an unknown cause. So the zero of these shifts is unsure by about that much, and those from the blank were mostly more negative than the measured ones.", "threshold_shift_of_all_cells_V": {"mean": -1.502, "standard_error": 0.084, "cells": 121, "mean_from_the_stack_with_no_layer": -1.075}, "r2SCAN": {"vacuum_step_hafnia_less_silica_eV": 0.131, "slab_gap_eV": 2.419, "highest_filled_state_shares": {"O": 0.86, "Si": 0.0, "Hf": 0.04, "Ag": 0.1, "Sr": 0.0}, "lowest_empty_state_shares": {"O": 0.42, "Si": 0.05, "Hf": 0.02, "Ag": 0.48, "Sr": 0.03}, "threshold_shift_V": -2.107, "largest_force_left_eV_per_angstrom": 0.088, "dopants": {"Ag": {"effective_coordination_number": 2.59, "oxygen_bond_angstrom": 2.245, "share_of_its_oxygens_on_Si": 0.67, "share_of_its_oxygens_on_Hf": 0.53}, "Sr": {"effective_coordination_number": 5.41, "oxygen_bond_angstrom": 2.547, "share_of_its_oxygens_on_Si": 0.53, "share_of_its_oxygens_on_Hf": 0.59}}, "Si_O_Si_bridges": 40, "oxygens_on_one_Si": 16, "O_O_bonds": 0}, "structure_from_the_learned_potentials": {"cell_angstrom": [10.5, 10.5, 30.0], "elements": "O O Si O Si O O O O O Si Si O O O O O O O Si O O Si O O O O O Si O O O O Si O Si O Si O O Si O O O Si O O O Si O Si Si Si Si Si O O O O O O O O O Si Si Si Si O Si O Si Hf O O O Hf Hf O O O O O O Hf Hf O O O O O O O O O O O O O O O Hf Hf O O Hf Hf O O Hf Hf O O O Hf O O Hf Hf Hf O Hf O O O O O Hf O O Hf Hf O Hf O O O O Hf Hf O O Hf Hf O O O Ag O Ag Ag Ag O Ag O Sr O Sr O Sr O Sr Sr Ag Sr", "tags": "000100110111100000111011001101010000010101100100101111111100111110000000112212212121222121111221222222112111122221221122112121122211211112121112111111111111111111111", "positions_angstrom": [[3.497, 2.172, 6.327], [4.709, 10.22, 8.654], [0.591, 2.062, 8.689], [7.548, 2.625, 9.357], [2.102, 1.363, 6.338], [1.678, 7.81, 5.23], [9.708, 4.914, 12.58], [2.082, 2.238, 12.56], [9.574, 1.588, 8.346], [7.451, 1.968, 12.922], [6.785, 3.97, 9.795], [8.748, 5.726, 11.567], [5.145, 5.712, 16.183], [1.025, 2.388, 5.672], [9.637, 4.157, 6.42], [4.038, 8.484, 5.882], [7.383, 0.137, 8.296], [5.687, 0.768, 6.487], [4.84, 8.367, 10.696], [4.124, 6.711, 15.489], [9.847, 6.259, 10.439], [10.448, 8.305, 8.962], [4.17, 2.894, 9.881], [7.65, 4.85, 10.821], [1.365, 6.654, 7.61], [8.922, 6.267, 8.041], [7.99, 8.04, 9.878], [2.504, 8.207, 9.783], [2.509, 8.99, 5.988], [3.383, 3.623, 15.814], [2.26, 10.498, 5.462], [1.761, 10.257, 11.575], [4.19, 7.248, 8.258], [8.236, 1.189, 9.164], [9.948, 6.637, 5.695], [6.011, 10.142, 7.629], [7.526, 5.428, 6.001], [4.126, 8.592, 9.314], [5.747, 3.474, 6.402], [8.994, 10.434, 15.917], [4.978, 2.168, 6.942], [6.782, 9.556, 14.654], [8.205, 6.879, 12.579], [4.911, 2.234, 8.585], [9.001, 5.64, 6.549], [8.555, 0.693, 10.766], [5.216, 6.1, 6.362], [1.629, 1.094, 7.886], [5.179, 9.387, 14.518], [0.963, 3.523, 8.049], [0.886, 2.342, 13.674], [9.197, 7.277, 9.261], [8.395, 9.571, 14.724], [2.112, 1.249, 11.246], [2.263, 4.591, 15.22], [1.191, 3.901, 14.142], [8.84, 8.038, 15.016], [0.958, 2.009, 10.266], [6.573, 4.87, 8.455], [2.074, 9.091, 7.54], [8.81, 10.157, 13.182], [5.484, 3.518, 10.664], [10.064, 2.014, 12.741], [3.063, 3.997, 9.816], [8.711, 1.162, 12.385], [6.244, 4.941, 6.848], [4.938, 7.596, 6.89], [1.471, 7.997, 8.536], [6.199, 8.6, 7.162], [1.042, 6.544, 6.011], [1.518, 5.007, 5.727], [0.704, 3.779, 6.447], [9.767, 4.61, 20.571], [3.534, 8.187, 19.273], [6.321, 6.663, 22.955], [9.821, 4.14, 22.765], [4.628, 1.261, 19.496], [8.071, 5.548, 23.247], [8.067, 9.427, 24.701], [8.57, 8.417, 19.322], [6.321, 4.138, 22.764], [3.1, 4.911, 18.738], [2.82, 6.662, 22.957], [4.805, 7.772, 14.417], [4.57, 5.548, 23.247], [1.069, 0.3, 23.233], [8.074, 6.988, 24.767], [8.034, 5.559, 21.16], [9.82, 1.419, 22.947], [4.925, 2.373, 17.78], [1.602, 9.83, 16.83], [10.054, 5.229, 18.647], [6.1, 4.815, 18.761], [4.568, 9.428, 24.705], [4.571, 6.987, 24.77], [6.041, 2.28, 20.341], [6.318, 9.391, 22.752], [4.569, 4.174, 24.716], [9.821, 6.665, 22.945], [4.568, 1.732, 24.762], [9.821, 9.394, 22.75], [6.321, 8.137, 24.338], [9.615, 6.372, 14.091], [4.603, 5.116, 21.137], [2.82, 9.388, 22.751], [6.555, 4.192, 20.56], [1.268, 1.639, 19.547], [1.089, 0.265, 21.096], [1.32, 5.155, 16.403], [1.069, 5.548, 23.246], [9.821, 8.136, 24.332], [1.071, 4.174, 24.718], [1.07, 1.731, 24.764], [10.163, 0.406, 18.82], [2.82, 8.137, 24.338], [2.82, 1.415, 22.946], [0.735, 3.184, 20.549], [3.61, 9.383, 17.607], [9.82, 2.881, 24.345], [6.32, 2.881, 24.344], [4.405, 10.013, 15.768], [9.757, 9.527, 20.416], [8.069, 4.174, 24.72], [8.414, 3.319, 19.964], [2.819, 4.138, 22.762], [0.736, 7.358, 13.476], [2.737, 0.17, 19.005], [4.569, 0.299, 23.232], [1.066, 6.987, 24.768], [6.32, 1.415, 22.949], [4.613, 4.327, 17.592], [0.161, 0.79, 16.735], [8.07, 1.732, 24.766], [2.623, 9.322, 20.657], [0.936, 8.322, 20.264], [3.045, 5.877, 14.53], [1.18, 5.574, 21.069], [1.069, 9.427, 24.704], [10.158, 4.132, 17.046], [8.07, 0.302, 23.232], [4.438, 10.417, 21.091], [3.107, 2.458, 20.095], [2.774, 4.361, 20.662], [2.82, 2.881, 24.342], [3.32, 7.577, 16.602], [5.346, 10.136, 18.437], [3.615, 1.544, 10.685], [10.445, 8.89, 11.74], [9.079, 2.432, 16.814], [3.904, 1.582, 15.624], [8.706, 7.895, 17.304], [1.204, 8.575, 15.166], [9.237, 5.186, 15.618], [7.958, 2.464, 14.986], [0.908, 1.388, 14.933], [7.801, 1.386, 18.775], [4.746, 9.947, 13.087], [6.332, 8.659, 20.409], [0.994, 2.441, 17.66], [1.549, 6.764, 18.477], [8.141, 0.031, 21.051], [3.028, 8.361, 12.373], [6.88, 8.866, 11.699], [5.267, 1.606, 12.648], [1.182, 4.475, 11.017]]}, "structure_after_r2SCAN": {"cell_angstrom": [10.5, 10.5, 30.0], "elements": "O O Si O Si O O O O O Si Si O O O O O O O Si O O Si O O O O O Si O O O O Si O Si O Si O O Si O O O Si O O O Si O Si Si Si Si Si O O O O O O O O O Si Si Si Si O Si O Si Hf O O O Hf Hf O O O O O O Hf Hf O O O O O O O O O O O O O O O Hf Hf O O Hf Hf O O Hf Hf O O O Hf O O Hf Hf Hf O Hf O O O O O Hf O O Hf Hf O Hf O O O O Hf Hf O O Hf Hf O O O Ag O Ag Ag Ag O Ag O Sr O Sr O Sr O Sr Sr Ag Sr", "tags": "000100110111100000111011001101010000010101100100101111111100111110000000112212212121222121111221222222112111122221221122112121122211211112121112111111111111111111111", "positions_angstrom": [[3.497, 2.172, 6.327], [4.709, 10.22, 8.654], [0.591, 2.062, 8.689], [7.54, 2.629, 9.35], [2.102, 1.363, 6.338], [1.678, 7.81, 5.23], [9.639, 5.071, 12.634], [2.136, 2.223, 12.53], [9.574, 1.588, 8.346], [7.465, 2.188, 12.772], [6.774, 3.969, 9.802], [8.672, 5.799, 11.579], [5.109, 6.093, 15.985], [1.025, 2.388, 5.672], [9.637, 4.157, 6.42], [4.038, 8.484, 5.882], [7.383, 0.137, 8.296], [5.687, 0.768, 6.487], [4.832, 8.372, 10.703], [4.087, 7.112, 15.338], [9.777, 6.3, 10.438], [10.448, 8.305, 8.962], [4.143, 2.892, 9.869], [7.622, 4.864, 10.829], [1.365, 6.654, 7.61], [8.922, 6.267, 8.041], [7.959, 8.118, 9.808], [2.502, 8.199, 9.777], [2.509, 8.99, 5.988], [3.278, 4.071, 15.654], [2.26, 10.498, 5.462], [1.719, 10.271, 11.512], [4.19, 7.248, 8.258], [8.236, 1.189, 9.164], [9.948, 6.637, 5.695], [6.011, 10.142, 7.629], [7.526, 5.428, 6.001], [4.123, 8.588, 9.322], [5.747, 3.474, 6.402], [8.967, 10.707, 15.855], [4.978, 2.168, 6.942], [6.714, 9.974, 14.608], [8.089, 6.994, 12.514], [4.911, 2.234, 8.585], [9.001, 5.64, 6.549], [8.576, 0.736, 10.749], [5.216, 6.1, 6.362], [1.629, 1.094, 7.886], [5.123, 9.795, 14.367], [0.963, 3.523, 8.049], [0.917, 2.578, 13.547], [9.167, 7.309, 9.25], [8.321, 9.85, 14.688], [2.109, 1.259, 11.21], [2.194, 4.994, 14.938], [1.34, 4.184, 13.748], [8.664, 8.287, 14.938], [0.953, 2.044, 10.256], [6.573, 4.87, 8.455], [2.074, 9.091, 7.54], [8.811, 10.376, 13.16], [5.456, 3.53, 10.651], [10.094, 2.215, 12.616], [3.042, 4.005, 9.812], [8.729, 1.34, 12.331], [6.244, 4.941, 6.848], [4.938, 7.596, 6.89], [1.471, 7.997, 8.536], [6.199, 8.6, 7.162], [1.042, 6.544, 6.011], [1.518, 5.007, 5.727], [0.704, 3.779, 6.447], [9.666, 5.119, 20.393], [3.461, 8.675, 19.121], [6.219, 7.196, 22.771], [9.719, 4.674, 22.582], [4.527, 1.759, 19.311], [7.968, 6.081, 23.064], [7.964, 9.96, 24.517], [8.488, 8.856, 19.226], [6.218, 4.672, 22.58], [2.96, 5.405, 18.526], [2.718, 7.196, 22.773], [4.795, 8.168, 14.29], [4.468, 6.082, 23.063], [0.967, 0.834, 23.049], [7.971, 7.521, 24.584], [7.932, 6.071, 20.969], [9.717, 1.953, 22.763], [4.851, 2.856, 17.585], [1.488, 10.148, 16.725], [10.013, 5.702, 18.447], [5.966, 5.34, 18.603], [4.466, 9.961, 24.521], [4.468, 7.521, 24.586], [5.93, 2.801, 20.145], [6.215, 9.924, 22.568], [4.466, 4.707, 24.532], [9.718, 7.199, 22.762], [4.466, 2.266, 24.578], [9.718, 9.927, 22.566], [6.219, 8.671, 24.154], [9.486, 6.603, 14.076], [4.495, 5.647, 20.944], [2.718, 9.922, 22.567], [6.446, 4.708, 20.393], [1.191, 2.147, 19.417], [1.004, 0.762, 20.926], [1.081, 5.548, 15.972], [0.967, 6.082, 23.062], [9.718, 8.669, 24.148], [0.969, 4.708, 24.534], [0.967, 2.265, 24.58], [10.084, 0.856, 18.694], [2.718, 8.67, 24.154], [2.717, 1.948, 22.762], [0.633, 3.687, 20.398], [3.541, 9.829, 17.456], [9.718, 3.415, 24.161], [6.217, 3.414, 24.16], [4.279, 10.446, 15.564], [9.667, 10.001, 20.289], [7.966, 4.707, 24.536], [8.315, 3.849, 19.74], [2.716, 4.672, 22.578], [0.608, 7.607, 13.451], [2.648, 0.664, 18.802], [4.466, 0.832, 23.048], [0.963, 7.52, 24.584], [6.217, 1.949, 22.765], [4.51, 4.802, 17.434], [0.068, 1.148, 16.668], [7.967, 2.265, 24.582], [2.531, 9.828, 20.488], [0.86, 8.826, 20.083], [3.013, 6.307, 14.324], [1.079, 6.096, 20.867], [0.966, 9.96, 24.52], [10.075, 4.484, 16.927], [7.967, 0.835, 23.048], [4.338, 10.935, 20.9], [3.016, 2.979, 19.898], [2.67, 4.888, 20.475], [2.718, 3.414, 24.158], [3.294, 7.977, 16.452], [5.255, 10.63, 18.245], [3.591, 1.529, 10.614], [10.346, 8.978, 11.664], [8.996, 2.771, 16.68], [3.94, 2.063, 15.47], [8.578, 8.126, 17.26], [1.077, 8.896, 15.075], [8.965, 5.415, 15.544], [7.955, 2.846, 14.8], [0.85, 1.807, 14.908], [7.702, 1.848, 18.649], [4.744, 10.27, 12.893], [6.235, 9.162, 20.261], [0.903, 2.876, 17.518], [1.433, 7.283, 18.292], [8.042, 0.541, 20.854], [2.999, 8.433, 12.383], [6.856, 9.006, 11.657], [5.2, 1.994, 12.798], [1.173, 4.581, 11.028]]}, "run_times": ["melt and quench of 2 cells with the learned potential PET-MAD, 64 runs (165 atoms): 2,866 to 7,043 s each on 4 vCPUs (AMD EPYC, Intel Xeon).", "r²SCAN relaxation, 124 runs (165 atoms): 115 to 1,288 s each on 16 vCPUs (AMD EPYC, Intel Xeon).", "HSE06 single point, 4 runs (165 atoms): 513 to 999 s each on 16 vCPUs (AMD EPYC, Intel Xeon)."]}